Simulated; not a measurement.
{"series": "Core levels of the products of the adsorption of NF3 on monoclinic HfO₂(-111)", "what_changes": "how the surface is ended", "about": "These values are gathered from the members' own records, and the series may have further members that aren't given here. A pair of members is compared in the methods that have both. The methods disagree on it if two put it in opposite orders, each by more than any stated margin, and it's otherwise too close to tell if one is within that margin. Signs are counted likewise. A percentage is null where the mean size is within the margin. Agreement between methods doesn't show that they're right.", "quantities": [{"quantity": "F 1s binding energy from the clean face's vacuum level, in eV", "methods_and_checks": ["Plane-wave PAW DFT in VASP 6.6.1, as the difference of total energies with and without a core hole, corrected on a surface for the hole's periodic images. Each functional takes the same structure, which r²SCAN+rVV10 in our DFT code relaxed, mostly from a learned potential's proposal. Each element's binding energies are tied to one measured line, so the functionals' agreement on their size shows little, and it's their changes between members that test them. The runs have a frozen core, and on our test molecules r²SCAN's 2p shifts of Al, Si, P and S were on average 6 to 7% larger than all-electron PySCF's, by up to 0.6 eV, and some metals' were off by as large a share or more. A small shift whose initial- and final-state parts nearly cancel can be off by a larger one. A member with unlike atoms of an element gives the sort that its note names. Unless the quantity names an element, that atom can be of another element from one member to the next, as the one that binds comes first. Outside metals each face has its own zero, its vacuum level, so a change of binding energy between faces includes that of their potentials, and spectra wouldn't show it as it stands. Members can differ in their site and coverage, and their own records have the known errors."], "members": [{"member": "bare monoclinic HfO₂(-111)", "note": "1s of F, bonded to 2 Hf of the surface; its sort is unchecked against measurements", "r²SCAN": 690.41, "HSE06": 690.37, "PBEsol": 690.39}, {"member": "hydroxylated monoclinic HfO₂(-111), with 2.3 terminal OH and 2.3 bridging OH per nm²", "note": "1s of F, bonded to 3 Hf of the surface; its sort is unchecked against measurements", "r²SCAN": 690.66, "HSE06": 690.6, "PBEsol": 690.55}, {"member": "hydroxylated monoclinic HfO₂(-111), with 2.3 terminal OH, 2.3 bridging OH and 2.3 H₂O per nm²", "note": "1s of F, bonded to Hf of the surface; the mean of 1 at 688.56 and 1 at 689.10 in r²SCAN; its sort is unchecked against measurements", "r²SCAN": 688.83, "HSE06": 688.77, "PBEsol": 688.85}], "agreement": {"margin": 0.1, "all methods": {"on_each_member's_sign": {"agree": 3, "disagree": 0}, "on_each_pair's_order": {"agree": 3, "disagree": 0}}, "HSE06 against r²SCAN": {"on_each_member's_sign": {"agree": 3, "disagree": 0}, "on_each_pair's_order": {"agree": 3, "disagree": 0}, "mean_difference": -0.0533, "mean_absolute_difference_as_percent_of_the_mean_size": 0.0, "mean_absolute_difference_in_changes_between_members_as_percent_of_their_mean_size": 1.1}, "PBEsol against r²SCAN": {"on_each_member's_sign": {"agree": 3, "disagree": 0}, "on_each_pair's_order": {"agree": 3, "disagree": 0}, "mean_difference": -0.0367, "mean_absolute_difference_as_percent_of_the_mean_size": 0.0, "mean_absolute_difference_in_changes_between_members_as_percent_of_their_mean_size": 7.1}}}, {"quantity": "shift from free NF3's F bonded to N, in eV", "methods_and_checks": ["Plane-wave PAW DFT in VASP 6.6.1, as the difference of total energies with and without a core hole, corrected on a surface for the hole's periodic images. Each functional takes the same structure, which r²SCAN+rVV10 in our DFT code relaxed, mostly from a learned potential's proposal. Each element's binding energies are tied to one measured line, so the functionals' agreement on their size shows little, and it's their changes between members that test them. The runs have a frozen core, and on our test molecules r²SCAN's 2p shifts of Al, Si, P and S were on average 6 to 7% larger than all-electron PySCF's, by up to 0.6 eV, and some metals' were off by as large a share or more. A small shift whose initial- and final-state parts nearly cancel can be off by a larger one. A member with unlike atoms of an element gives the sort that its note names. Unless the quantity names an element, that atom can be of another element from one member to the next, as the one that binds comes first. Outside metals each face has its own zero, its vacuum level, so a change of binding energy between faces includes that of their potentials, and spectra wouldn't show it as it stands. Members can differ in their site and coverage, and their own records have the known errors."], "members": [{"member": "bare monoclinic HfO₂(-111)", "note": "1s of F, bonded to 2 Hf of the surface; counted from free NF3's F bonded to N; its sort is unchecked against measurements", "r²SCAN": -4.38, "HSE06": -4.48, "PBEsol": -4.38}, {"member": "hydroxylated monoclinic HfO₂(-111), with 2.3 terminal OH and 2.3 bridging OH per nm²", "note": "1s of F, bonded to 3 Hf of the surface; counted from free NF3's F bonded to N; its sort is unchecked against measurements", "r²SCAN": -4.13, "HSE06": -4.25, "PBEsol": -4.22}, {"member": "hydroxylated monoclinic HfO₂(-111), with 2.3 terminal OH, 2.3 bridging OH and 2.3 H₂O per nm²", "note": "1s of F, bonded to Hf of the surface; the mean of 1 at -6.24 and 1 at -5.69 in r²SCAN; counted from free NF3's F bonded to N; its sort is unchecked against measurements", "r²SCAN": -5.97, "HSE06": -6.08, "PBEsol": -5.92}], "agreement": {"margin": 0.1, "all methods": {"on_each_member's_sign": {"agree": 3, "disagree": 0}, "on_each_pair's_order": {"agree": 3, "disagree": 0}}, "HSE06 against r²SCAN": {"on_each_member's_sign": {"agree": 3, "disagree": 0}, "on_each_pair's_order": {"agree": 3, "disagree": 0}, "mean_difference": -0.11, "mean_absolute_difference_as_percent_of_the_mean_size": 2.3, "mean_absolute_difference_in_changes_between_members_as_percent_of_their_mean_size": 1.1}, "PBEsol against r²SCAN": {"on_each_member's_sign": {"agree": 3, "disagree": 0}, "on_each_pair's_order": {"agree": 3, "disagree": 0}, "mean_difference": -0.0133, "mean_absolute_difference_as_percent_of_the_mean_size": 1.0, "mean_absolute_difference_in_changes_between_members_as_percent_of_their_mean_size": 7.6}}}, {"quantity": "shift from the substrate's own line, of a surface atom that the species has changed, in eV", "methods_and_checks": ["Plane-wave PAW DFT in VASP 6.6.1, as the difference of total energies with and without a core hole, corrected on a surface for the hole's periodic images. Each functional takes the same structure, which r²SCAN+rVV10 in our DFT code relaxed, mostly from a learned potential's proposal. Each element's binding energies are tied to one measured line, so the functionals' agreement on their size shows little, and it's their changes between members that test them. The runs have a frozen core, and on our test molecules r²SCAN's 2p shifts of Al, Si, P and S were on average 6 to 7% larger than all-electron PySCF's, by up to 0.6 eV, and some metals' were off by as large a share or more. A small shift whose initial- and final-state parts nearly cancel can be off by a larger one. A member with unlike atoms of an element gives the sort that its note names. Unless the quantity names an element, that atom can be of another element from one member to the next, as the one that binds comes first. Outside metals each face has its own zero, its vacuum level, so a change of binding energy between faces includes that of their potentials, and spectra wouldn't show it as it stands. Members can differ in their site and coverage, and their own records have the known errors."], "members": [{"member": "bare monoclinic HfO₂(-111)", "note": "4f7/2 of surface Hf bonded to 6 O, and to F of the species; its sort is unchecked against measurements", "r²SCAN": 0.17, "HSE06": 0.17, "PBEsol": 0.17}, {"member": "hydroxylated monoclinic HfO₂(-111), with 2.3 terminal OH and 2.3 bridging OH per nm²", "note": "4f7/2 of surface Hf bonded to 6 O, and to F of the species; the mean of 2 at 0.04 and 1 at 0.53 in r²SCAN; its sort is unchecked against measurements", "r²SCAN": 0.2, "HSE06": 0.22, "PBEsol": 0.2}, {"member": "hydroxylated monoclinic HfO₂(-111), with 2.3 terminal OH, 2.3 bridging OH and 2.3 H₂O per nm²", "note": "4f7/2 of surface Hf bonded to 6 O, and to F of the species; its sort is unchecked against measurements", "r²SCAN": 0.13, "HSE06": 0.15, "PBEsol": 0.13}], "agreement": {"margin": 0.1, "all methods": {"on_each_member's_sign": {"agree": 3, "disagree": 0}, "on_each_pair's_order": {"agree": 0, "disagree": 0, "too_close_to_tell": 3}}, "HSE06 against r²SCAN": {"on_each_member's_sign": {"agree": 3, "disagree": 0}, "on_each_pair's_order": {"agree": 0, "disagree": 0, "too_close_to_tell": 3}, "mean_difference": 0.0133, "mean_absolute_difference_as_percent_of_the_mean_size": 8.0, "mean_absolute_difference_in_changes_between_members_as_percent_of_their_mean_size": null}, "PBEsol against r²SCAN": {"on_each_member's_sign": {"agree": 3, "disagree": 0}, "on_each_pair's_order": {"agree": 0, "disagree": 0, "too_close_to_tell": 3}, "mean_difference": 0.0, "mean_absolute_difference_as_percent_of_the_mean_size": 0.0, "mean_absolute_difference_in_changes_between_members_as_percent_of_their_mean_size": null}}}]}